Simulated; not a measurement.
{"formula": "Sr2AgHg", "space_group": "Amm2", "property": "orbital make-up of the electronic states", "method": {"name": "r²SCAN, with Löwdin's projections of the states", "program": "our DFT code", "known_error": "In our tests on 61 crystals, our DFT code and VASP agreed within 0.05 eV on a centre and 1 point on a share nine times in ten, but another choice of orbitals often changes a share by 10 to 60% of itself, and typically moves a centre by 0.1 eV, or by 0.3 for an early metal's d and 0.7 for a metal's p."}, "notes": ["Our DFT code projects the states on free atoms' orbitals, made orthogonal by Löwdin's method, and our own script averages over energy, so counts and shares are approximate.", "A shell's centre is the mean energy of the middle 80% of its filled states, over all its element's atoms, and its marks are the means around their 10% and 90% points. Its count includes its share of the bonds, so a formally empty shell has one too.", "Energies are from the Fermi level, and states are counted down to −12 eV, or −17 for Hg 5d. A shell may have gaps between its marks, so its centre is a mean and needn't be a level. Weight in a distant band can pull a mark far out, and the centre too.", "Densities of states are of both spins, and are converged to about 5%, except beside narrow peaks and in dips. Those at the Fermi level are averaged over about 0.1 eV, so beside a steep edge they take in its tail.", "The empty d shell of Sr is projected on for the shares, and not for the counts.", "The d shell of Sr is wide enough to take in part of the neighbours' states, so its weight at the Fermi level can be too high.", "These states are calculated without spin–orbit coupling, which would split Hg 5d."], "caution": "Some of these results are doubtful; see the notes after them.", "structure": {"cell": {"a": 4.841, "b": 4.451, "c": 12.112}, "sites": [["Sr", "2a", 0, 0, 0], ["Sr", "2b", 0.5, 0, 0.2812], ["Ag", "2a", 0, 0, 0.7128], ["Hg", "2b", 0.5, 0, 0.5675]], "relaxed_in": "r²SCAN", "starting_structure": "a calculated one from the Alexandria database"}, "values": {"filled_shells": {"Ag 4d": {"electrons_per_atom": 9.9, "centre_eV": -4.96, "lower_mark_eV": -5.3, "upper_mark_eV": -4.7}, "Hg 5d": {"electrons_per_atom": 10.0, "centre_eV": -7.81, "lower_mark_eV": -7.9, "upper_mark_eV": -7.7}}, "states_at_the_fermi_level_per_eV_per_atom": 0.65, "mean_states_per_eV_per_atom_in_ranges_from_the_fermi_level": {"−1.5 to 0 eV": 0.46, "−0.3 to 0 eV": 0.59, "0 to 0.3 eV": 0.73, "0 to 1.5 eV": 0.85}, "shares_at_the_fermi_level_percent": {"Sr 4d": 56, "Ag 4d": 1, "the rest": 43}, "states_at_the_fermi_level_per_eV_per_atom_of_its_element": {"Sr 4d": 0.73, "Ag 4d": 0.019, "Hg 5d": 0.012}}, "ground_state": {"method": "r²SCAN", "program": "our DFT code", "energy_above_hull_meV_per_atom": 14, "magnetic_order": "none"}, "notes_on_the_results": {"notes": ["Within 1.5 eV of the Fermi level the density of states, per eV and atom and averaged over about 0.1 eV, is highest (1.08) at +0.40 eV. Within 1.5 eV of the Fermi level it is lowest (0.23) at the lower end of that range.", "The rest of the states lies in shells that aren't named, such as most elements' outer s, or in no orbital, as between the atoms. At the Fermi level it is so large that the named shells are a poor description. Most metals' empty p shells aren't projected on, so their neighbours' counts and shares take in part of that weight.", "The remaining notes are on the crystal's structure and ground state.", "Learned potentials relaxed some other structures of this formula and put them higher, and DFT didn't calculate them, so one may still be lower."]}, "run_times": {"this_property": ["Our DFT code, r²SCAN single point with density of states, 2 runs (4 atoms, 648 k-points, 3,584-point k-mesh for the density of states): 43 to 79 s each on 16 vCPUs (Intel Xeon).", "Of these, the runs added for the analysis of the shells (methods run: r²SCAN) used 21 vCPU-minutes.", "Of these, the runs added for the analysis of the Fermi level (methods run: r²SCAN) used 11 vCPU-minutes.", "A calculation may also rest on runs that weren't added for it."]}}